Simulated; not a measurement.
{"formula": "CsInNpF6", "space_group": "P312", "property": "magnetic ground state among collinear orders", "method": {"name": "r²SCAN+U (U = 1 eV on Np)", "program": "dft", "known_error": "Our tests don't give its error for the magnetic order of a compound of Np or Pu, and it can choose the wrong order, or give one to a crystal that really has none."}, "notes": ["The moments are spins alone, and a site's is that within a sphere whose radius is about 0.4 of its atom's shortest bond.", "The values with spin–orbit coupling rest on a further run, with no atom moved and the spins started along c. All the others leave it out. A small change in an actinide's spin doesn't show that the coupling matters little.", "The moments on neptunium are the spins alone, without the orbital moment, which opposes the spin and is usually as large or larger. The real moments on neptunium, and their order, may be quite different, or they may vanish.", "With spin–orbit coupling a gap in r²SCAN+U is usually too narrow, so it needn't be nearer the real one than the gap without."], "caution": "Some of these results are doubtful; see the notes after them.", "values": {"magnetic_order": "ferromagnetic", "kind_of_order_is_decided_in_this_method": false, "net_moment_μB_per_formula_unit": 3.0, "magnetisation_T": 0.16, "site_moments_μB": {"Np": 2.58}, "with_spin_orbit": {"sizes_of_spin_moments_μB": {"Np": 2.46}, "net_spin_moment_μB_per_formula_unit": 2.87}, "without_it_on_the_same_k_points": {"sizes_of_spin_moments_μB": {"Np": 2.58}, "net_spin_moment_μB_per_formula_unit": 3.0}}, "structure": {"cell": {"a": 6.795, "c": 5.629}, "sites": [["Cs", "1a", 0, 0, 0], ["In", "1d", "1/3", "2/3", 0.5], ["Np", "1f", "2/3", "1/3", 0.5], ["F", "6l", 0.4023, 0.0593, 0.7094]], "relaxed_in": "r²SCAN+U (U = 1 eV on Np)", "starting_structure": "a calculated one from the Alexandria database"}, "ground_state": {"method": "r²SCAN+U", "program": "dft", "energy_above_hull_meV_per_atom": 182}, "notes_on_the_results": {"notes": ["The lowest orders that were compared lie within 1 meV per magnetic atom of each other, so in this method the crystal would order only below about 10 K, if at all, unless other pairs of spins couple more strongly.", "The magnetic order is undecided, since the lowest states are too close to rank with confidence. One of them has opposed spins and no net moment, and the values are for another.", "This is the lowest state found from five collinear starts. With the full k-points, and relaxed only where that promised a gain, the best other state, in which the share of Np–Np pairs that are opposed is none at 5.63 Å and 2/3 at 6.79 Å, lies within 0.1 meV per Np of it. The gap depends on the order: in r²SCAN+U and on the same k-points, another state, with opposed spins and no net moment, has a gap that is 0.06 eV wider.", "The electrons with a U may settle in several states, and this is the lowest that a search found in this cell. A run that starts from free atoms' orbitals, with high parallel spins, ends instead in another insulating state. That lies 24 meV per atom above the lowest state that a search of the orbitals finds, with both on a starting guess that a learned potential had relaxed and DFT hadn't."]}}